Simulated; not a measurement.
{"formula": "Sr3Al2NpO9", "space_group": "P-3m1", "property": "relaxed structure and formation energy", "method": {"name": "r²SCAN", "program": "dft", "known_error": "On compounds of Pa to Cm in our tests, with or without rVV10, it missed over 50 measured formation enthalpies by 0.07 to 0.08 eV per atom and 147 volumes by 2.2% on average."}, "notes": ["A learned potential took the relaxation's first steps, and DFT finished it. No distortion of lower symmetry was looked for, except any that an order of spins or orbitals brings, so the crystal may be unstable against one.", "The values with spin–orbit coupling rest on a further run, with no atom moved and the spins started along c. All the others leave it out. With Pa to Cm we haven't tested the coupling's effect on the formation energy against measurement, and it can differ much between functionals and between programs.", "The hull is built from a list of measured and predicted phases of these elements, in the same method. Most of those were relaxed by a learned potential and then loosely by DFT, which in a few left the potential's cell as it was.", "In our tests the cohesive energies of Th to Cm missed by up to 1 eV per atom.", "A label such as Sr1 counts that element's sites, in the structure's order.", "The formation energy is relative to fcc Sr (ferromagnetic in r²SCAN, unlike the real metal; the moments lower that metal by about 8 meV per Sr atom), fcc Al, α-Np and O₂ molecules.", "Our list of phases has no other structure of this formula, so none was compared.", "A partly filled 5f shell has several states in r²SCAN, and a calculation can end in one that is up to 0.1 eV per atom above the lowest, with another gap and another ranking of the magnetic orders.", "The moments on neptunium are the spins alone, without the orbital moment, which opposes the spin and is usually as large or larger. The real moments on neptunium, and their order, may be quite different, or they may vanish.", "Neptunium has no stable isotope, so this crystal is radioactive.", "Its gap is called direct or indirect in the zone of the magnetic cell, which is twice as large as the crystal's primitive cell and folds its bands. r²SCAN puts the filled 5f levels of neptunium too high and the empty ones too low, so the real gap may be much wider than r²SCAN's, as it was by 1.5 to 2 eV in our tests of three dioxides.", "With spin–orbit coupling a gap in r²SCAN is usually too narrow, so it needn't be nearer the real one than the gap without.", "r²SCAN can choose the wrong magnetic order, or give one to a crystal that really has none."], "structure": {"cell": {"a": 5.526, "c": 6.896}, "sites": [["Sr", "1a", 0, 0, 0], ["Sr", "2d", "1/3", "2/3", 0.3018], ["Al", "2d", "1/3", "2/3", 0.8567], ["Np", "1b", 0, 0, 0.5], ["O", "3e", 0.5, 0, 0], ["O", "6i", 0.1725, 0.8275, 0.6759]], "relaxed_in": "r²SCAN", "before_relaxation": {"source": "a calculated one from the Alexandria database", "space_group": "P-3m1", "cell": {"a": 5.578, "c": 6.962}, "sites": [["Sr", "1a", 0, 0, 0], ["Sr", "2d", "1/3", "2/3", 0.3006], ["Al", "2d", "1/3", "2/3", 0.8562], ["Np", "1b", 0, 0, 0.5], ["O", "3e", 0.5, 0, 0], ["O", "6i", 0.1722, 0.8278, 0.6757]]}}, "values": {"formation_energy_eV_per_atom": -3.263, "energy_above_hull_meV_per_atom": 39, "cohesive_energy_eV_per_atom": 6.1, "band_gap_eV": 2.1, "gap_is_direct": false, "least_direct_gap_eV": 2.11, "density_g_per_cm3": 6.35, "volume_Å3_per_atom": 12.16, "magnetic_order": "antiferromagnetic", "kind_of_order_is_decided_in_this_method": true, "net_moment_μB_per_formula_unit": 0.0, "formation_energy_with_spin_orbit_eV_per_atom": -3.284, "band_gap_with_spin_orbit_eV": 1.83, "dimensions_of_bonding": 3, "is_polar": false, "nearest_neighbours_Å": {"Al–O": 1.88, "Np–O": 2.05, "Sr–O": 2.62}, "neighbours": {"Sr1": "12 O (6 at 2.76 and 6 at 2.78 Å) [SrO₁₂ cuboctahedron]", "Sr2": "12 O (3 at 2.62, 6 at 2.77 and 3 at 3.00 Å) [SrO₁₂ cuboctahedron]", "Al": "6 O (3 at 1.88 and 3 at 1.98 Å) [AlO₆ octahedron, angles 85 to 95°]", "Np": "6 O at 2.05 Å [NpO₆ octahedron]", "O1": "2 Al at 1.88 Å (180° apart) and 4 Sr (2 at 2.62 and 2 at 2.76 Å)", "O2": "1 Al at 1.98 Å, 1 Np at 2.05 Å and 4 Sr (2 at 2.77, 1 at 2.78 and 1 at 3.00 Å)"}, "shortest_distances_of_other_pairs_Å": {"Sr–Al": 3.07, "Sr–Np": 3.45, "Al–Al": 3.75, "Sr–Sr": 3.81}, "lowest_mixture_of_other_formulas": [{"formula": "Sr2NpO5", "space_group": "P2_1/c", "share_of_atoms": 0.533, "formation_energy_eV_per_atom": -3.284, "structure_is_by_analogy": true}, {"formula": "SrAl2O4", "space_group": "P2_1", "share_of_atoms": 0.467, "formation_energy_eV_per_atom": -3.323, "structure_is_from": "the Materials Project"}], "energy_above_that_mixture_meV_per_atom": 39}, "notes_on_the_results": {"notes": ["The lowest orders that were compared lie within 1 meV per magnetic atom of each other, so in this method the crystal would order only below about 10 K, if at all, unless other pairs of spins couple more strongly.", "Through its 12 O, Sr1 shares faces with 6 Sr, 6 Al and 2 Np, and corners with 12 Sr. Through its 12 O, Sr2 shares faces with 6 Sr, 5 Al and 3 Np, and corners with 12 Sr. Through its 6 O, Al shares faces with 8 Sr, and corners with 3 Al (Al–O–Al 180°) and 3 Np. Through its 6 O, Np shares faces with 8 Sr, and corners with 6 Al."]}, "run_times": {"relaxation_and_ground_state": ["The learned potential PET-OMat, first guess at the structure, which DFT may not use (15 atoms): 6 s on 4 vCPUs (AMD EPYC).", "r²SCAN single point, 6 runs: from 3 s (15 atoms, 36 k-points, light settings) to 12 s (30 atoms, 18 k-points, spin-polarised, light settings) on 4 vCPUs (AMD EPYC), summing to 48 s.", "r²SCAN single point, 7 runs (spin-polarised): from 7 s (30 atoms, 24 k-points, light settings) to 30 s (30 atoms, 144 k-points) on 16 vCPUs (AMD EPYC), summing to 90 s.", "r²SCAN relaxation (15 atoms, 4×4×4 k-mesh, spin-polarised, 7 steps): 21 s on 16 vCPUs (AMD EPYC).", "r²SCAN single point with band energies, 3 runs (30 atoms, spin-polarised): from 13 s (24 k-points, bands at 11 k-points) to 35 s (144 k-points, bands at 74 k-points) on 16 vCPUs (AMD EPYC), summing to 75 s.", "r²SCAN+SOC single point with band energies, 2 runs (30 atoms, 24 k-points): 98 s (bands at 11 k-points) and 8.8 min (with a search for the band edges over many further k-points) on 16 vCPUs (AMD EPYC).", "Together these used 3.7 vCPU-hours."]}}